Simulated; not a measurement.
{"formula": "Pd5AgGe", "space_group": "P4/mmm", "property": "electric field gradients and quadrupole couplings", "method": {"name": "r²SCAN", "program": "our DFT code", "known_error": "In our tests on 74 crystals, 83 quadrupole couplings of various elements lay typically 10% from the measured ones, and within 25% four times in five, though small ones can be far off."}, "notes": ["The gradients are for atoms at rest. Vzz is the tensor's principal value of largest size. A coupling is the size of eQVzz/h, for the isotope's tabulated quadrupole moment Q (Stone, IAEA, INDC(NDS)-0833, 2021). A site's number counts its element's sites in the structure's order."], "caution": "Some of these results are doubtful; see the notes after them.", "structure": {"cell": {"a": 4.011, "c": 6.902}, "sites": [["Pd", "1a", 0, 0, 0], ["Pd", "4i", 0, 0.5, 0.2889], ["Ag", "1c", 0.5, 0.5, 0], ["Ge", "1b", 0, 0, 0.5]], "relaxed_in": "r²SCAN", "starting_structure": "a calculated one from the Alexandria database"}, "values": {"sites": {"Pd1": {"Vzz_1e21_V_per_m2": -1.4, "asymmetry": 0.0, "isotope": "105Pd", "quadrupole_coupling_size_MHz": 22.3, "highest_NQR_line_MHz": 6.7}, "Pd2": {"Vzz_1e21_V_per_m2": -2.54, "asymmetry": 0.0, "isotope": "105Pd", "quadrupole_coupling_size_MHz": 40.6, "highest_NQR_line_MHz": 12.2}, "Ag": {"Vzz_1e21_V_per_m2": 1.26, "asymmetry": 0.0}, "Ge": {"Vzz_1e21_V_per_m2": -0.18, "asymmetry": 0.0, "Vzz_axis": "along c", "isotope": "73Ge", "quadrupole_coupling_size_MHz": 0.854, "highest_NQR_line_MHz": 0.142}}}, "ground_state": {"method": "r²SCAN", "program": "our DFT code", "energy_above_hull_meV_per_atom": 27, "magnetic_order": "none"}, "notes_on_the_results": {"notes": ["At Ge, a coarser mesh of k-points changes the gradient by 19%.", "By Löwdin's projections, Ge's p orbital along the axis of Vzz holds 0.91 electrons, and the two across it 0.88 each on average. These counts move charge from anions to cations, so they compare only between sites with like neighbours, and to about 0.03 electron. In our tests an imbalance of under 0.2 electron followed the gradient poorly.", "The gradient at Pd1 and Pd2 is what is left of large parts that cancel. In our repeats of gradients over 0.3 × 10²¹ V/m² that passed our other checks, our DFT code's and VASP's sizes differed by over a quarter at 3 of 36 sites of Pd and 12 of 55 of Pt.", "At Pd1, Pd2 and Ag, a coarser mesh of k-points may change the gradient by up to a quarter, or by 0.04 × 10²¹ V/m² where it is small."]}, "run_times": {"this_property": ["Our DFT code, r²SCAN single point with electric field gradients (7 atoms, 3,584 k-points): 12 s on 16 vCPUs (AMD EPYC).", "Our DFT code, r²SCAN single point with electric field gradients (7 atoms, 1,690 k-points): 24 s on 4 vCPUs (AMD EPYC).", "Our DFT code, r²SCAN single point (7 atoms, 720 k-points): 17 s on 4 vCPUs (AMD EPYC).", "Together these used 5.9 vCPU-minutes."]}}